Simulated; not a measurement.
{"conductor": "W (bcc)", "boundary": "Σ5 (430)/(100)[001] asymmetric tilt boundary", "disorientation_deg": 36.9, "series": ["The resistance of grain boundaries in W (bcc): the misorientation of the (310) twin, on other planes through [001]", "The resistance of the Σ5 (430)/(100)[001] asymmetric tilt boundary in cubic conductors"], "method": "Landauer transmission at zero bias between two semi-infinite perfect crystals, from plane-wave PAW DFT in our DFT code, in r²SCAN, PBEsol, LAK (the meta-GGA of Lebeda, Aschebrock and Kümmel) and PBEsol+SOC (with spin–orbit coupling), all on one structure. The junction's potential comes from a slab of 157 atoms, with about 15 Å or more of each crystal, k-points that span 38 Å or more, a Gaussian smearing of 0.1 eV and no search for lower electronic states. Each crystal's potential comes from a bulk run of its own. The plane waves fade out smoothly around 330 eV in r²SCAN, 330 eV in PBEsol, 570 eV in LAK and 330 eV in PBEsol+SOC. The conductance per area, G, is averaged over the electrons' energies at 300 K, with the atoms at rest, and is summed over 742 inequivalent k-points in r²SCAN, which the program refined. With G₁ and G₂ the perfect crystals' ballistic conductances, the specific resistance is 1/G − (1/G₁ + 1/G₂)/2, a formula that takes the arriving electrons' directions to be randomised. 1 fΩ m² is 10⁻¹⁵ Ω m². In r²SCAN, PBEsol, LAK and PBEsol+SOC we left out the program's second self-consistent run, at 300 K and on refined k-points.", "structure_found_by": "The clean boundary is flat, ordered and at 0 K. 2,463 trials on interatomic potentials, ranked by the learned potential PET-MAD, proposed its forms. r²SCAN relaxed the best in a periodic bicrystal, whose boundaries are about 14 Å apart, and this is the lowest that ended soundly, or the simplest that ties with it. It was then set between two perfect crystals at r²SCAN's lattice, which were held at the offset of that bicrystal's grains, and r²SCAN relaxed the 21 Å between them again, in a slab with about 7 Å or more of each.", "tests": "On 15 ordered grain boundaries in 11 conductors, 25 Å of each crystal in the slab changed the resistance by at most 0.5%. Relaxing a region about 10 Å thicker around each of those boundaries changed its resistance by at most 2%. As a second code, SIESTA with TBtrans repeated 200 of our smaller ordered boundaries in PBEsol, on the same structures and by the same formula. Of those, 95 had a guest, and 183 were drawn at random. It gave no result on 2 more. Our DFT code's whole resistance differed from SIESTA's by a median 1.3%, and by at most 20%.", "lab_check": "This method missed its lab check. As a share of what measured polycrystals show for each boundary crossed, which is itself uncertain by up to twofold, the median resistance of clean coincidence boundaries was about 90% in Al, 20% in Cu and 20% in Ni. Against less certain measurements it was about 50% in Au and 80% in Mo. Aluminium's coherent twin resisted 9 times as much as in its one measurement, in each of two programs. Earlier studies by this method missed too, as real boundaries in bulk metals resisted more than the calculated ones.", "doubts": ["Some of these results are doubtful; see the notes after them."], "results": {"r²SCAN": {"specific_resistance_fOhm_m2": 1.43, "conductance_per_fOhm_m2": 0.3835, "perfect_crystal's_ballistic_conductance_per_fOhm_m2": {"lower grain": 0.82, "upper grain": 0.886}, "percent_of_channels_reflected": {"lower grain": 53.2, "upper grain": 56.7}, "percent_that_must_reflect_for_want_of_a_channel_at_the_same_wavevector_of_this_cell": {"lower grain": 3.0, "upper grain": 10.0}, "program's_estimate_of_the_k_sum's_error_in_the_conductance_percent": 0.8}, "PBEsol": {"specific_resistance_fOhm_m2": 1.31, "conductance_per_fOhm_m2": 0.4191, "perfect_crystal's_ballistic_conductance_per_fOhm_m2": {"lower grain": 0.902, "upper grain": 0.966}, "percent_of_channels_reflected": {"lower grain": 53.5, "upper grain": 56.6}, "percent_that_must_reflect_for_want_of_a_channel_at_the_same_wavevector_of_this_cell": {"lower grain": 4.0, "upper grain": 11.0}, "program's_estimate_of_the_k_sum's_error_in_the_conductance_percent": 0.8}, "LAK": {"specific_resistance_fOhm_m2": 1.7, "conductance_per_fOhm_m2": 0.329, "perfect_crystal's_ballistic_conductance_per_fOhm_m2": {"lower grain": 0.714, "upper grain": 0.782}, "percent_of_channels_reflected": {"lower grain": 53.9, "upper grain": 57.9}, "percent_that_must_reflect_for_want_of_a_channel_at_the_same_wavevector_of_this_cell": {"lower grain": 2.0, "upper grain": 10.0}, "program's_estimate_of_the_k_sum's_error_in_the_conductance_percent": 0.7}, "PBEsol+SOC": {"specific_resistance_fOhm_m2": 1.55, "conductance_per_fOhm_m2": 0.3554, "perfect_crystal's_ballistic_conductance_per_fOhm_m2": {"lower grain": 0.766, "upper grain": 0.816}, "percent_of_channels_reflected": {"lower grain": 53.6, "upper grain": 56.4}, "percent_that_must_reflect_for_want_of_a_channel_at_the_same_wavevector_of_this_cell": {"lower grain": 5.0, "upper grain": 10.0}, "program's_estimate_of_the_k_sum's_error_in_the_conductance_percent": 0.9}}, "range_across_methods_as_percent_of_their_mean": 25.8, "resistivity_that_one_such_boundary_across_a_line_every_10_nm_would_add_uOhm_cm": {"r²SCAN": 14.3, "PBEsol": 13.1, "LAK": 17.0, "PBEsol+SOC": 15.5}, "copper_calculated_likewise": {"boundary": "Σ5 (210)[001] symmetric tilt boundary", "specific_resistance_fOhm_m2": {"r²SCAN": 0.142, "PBEsol": 0.14, "LAK": 0.146}, "this_boundary's_over_that": {"r²SCAN": 10, "PBEsol": 9.4, "LAK": 12}}, "the_boundary": {"about": "In r²SCAN, for the clean boundary in the periodic bicrystal. A bond joins atoms within 3.83 Å. An atom is disturbed if its neighbours lie, as a root mean square, over a tenth of the shortest bond from their places in either grain.", "lattice_constants_A": [3.169, 3.169, 3.169], "energy_J_m2": 2.833, "excess_volume_A3_per_A2": 0.32, "repeat's_area_A2": 50.2, "the_boundary's_plane_is": "no mirror or glide plane", "disturbed_atoms_per_nm2": 33.9, "net_bonds_missing_per_nm2": 11.9, "shortest_distances_A": {"bicrystal": {"W–W": 2.5}, "bulk": {"W–W": 2.74}}}, "its_electrons": {"method": "r²SCAN", "percent_reflected_at_0.15_eV_below_the_Fermi_level_at_it_and_0.15_eV_above": [55, 55, 58], "least_and_most_Bader_charge_e": {"between_the_crystals": {"W": [-0.14, 0.07]}, "in_the_lower_crystal": {"W": 0.01}}}, "structure": {"repeat_in_the_plane_A": [[3.169, 0.0, 0.0], [0.0, 15.8449, 0.0]], "lower_crystal": {"fills_the_heights_below_A": 3.57, "vectors_A": [[3.169, 0.0, 0.0], [0.0, 15.8449, 0.0], [-1.5845, 2.2183, 0.3169]], "atoms_A": [["W", 3.169, 15.845, 6.581]]}, "atoms_between_A": [["W", 1.586, 11.731, 3.72], ["W", 0.001, 13.95, 4.045], ["W", 1.583, 0.319, 4.363], ["W", -0.002, 2.535, 4.68], ["W", 1.584, 4.751, 4.997], ["W", -0.002, 6.968, 5.312], ["W", 1.588, 9.192, 5.622], ["W", 0.007, 11.417, 5.939], ["W", 1.59, 13.636, 6.269], ["W", 0.002, 0.003, 6.592], ["W", 1.578, 2.215, 6.907], ["W", 3.156, 4.43, 7.222], ["W", 1.579, 6.65, 7.526], ["W", 0.009, 8.875, 7.833], ["W", 1.602, 11.109, 8.139], ["W", 0.014, 13.324, 8.492], ["W", 1.579, 15.532, 8.817], ["W", 3.147, 1.894, 9.135], ["W", 1.563, 4.106, 9.435], ["W", 3.157, 6.328, 9.738], ["W", 1.584, 8.562, 10.028], ["W", 0.057, 10.81, 10.321], ["W", 1.614, 13.021, 10.736], ["W", 3.166, 15.186, 11.049], ["W", 1.543, 1.585, 11.349], ["W", 3.099, 3.794, 11.682], ["W", 1.576, 5.981, 11.936], ["W", 3.072, 8.214, 12.236], ["W", 1.746, 10.56, 12.442], ["W", 0.103, 12.657, 13.128], ["W", 1.554, 14.87, 13.268], ["W", 3.16, 1.222, 13.518], ["W", 1.155, 3.524, 14.025], ["W", 0.612, 6.647, 14.302], ["W", 0.485, 9.688, 14.416], ["W", 2.521, 14.581, 15.645], ["W", 2.143, 11.479, 15.66], ["W", 2.255, 1.946, 15.827], ["W", 2.306, 5.067, 15.827], ["W", 2.179, 8.192, 15.9], ["W", 0.689, 13.011, 17.277], ["W", 0.708, 0.313, 17.312], ["W", 0.712, 3.498, 17.382], ["W", 0.629, 9.869, 17.406], ["W", 0.659, 6.648, 17.452], ["W", 2.29, 14.594, 18.903], ["W", 2.235, 11.451, 18.912], ["W", 2.282, 1.899, 18.953], ["W", 2.242, 8.269, 18.984], ["W", 2.268, 5.07, 18.989], ["W", 0.678, 13.017, 20.504], ["W", 0.689, 0.324, 20.513], ["W", 0.661, 9.857, 20.542], ["W", 0.686, 3.486, 20.543], ["W", 0.667, 6.672, 20.568], ["W", 2.256, 11.437, 22.101], ["W", 2.255, 8.266, 22.126], ["W", 2.26, 5.081, 22.13], ["W", 2.265, 1.905, 22.114], ["W", 2.267, 14.592, 22.097], ["W", 0.674, 13.011, 23.696], ["W", 0.672, 9.848, 23.705], ["W", 0.674, 6.673, 23.712], ["W", 0.678, 3.497, 23.706], ["W", 0.678, 0.328, 23.696]], "upper_crystal": {"fills_the_heights_above_A": 24.489, "vectors_A": [[-3.169, 0.0, 0.0], [0.0, -3.169, 0.0], [1.5845, 1.5845, 1.5845]], "atoms_A": [["W", 3.845, 9.841, 20.528]]}}, "notes_on_the_results": {"doubts": ["In the transmission's longer slab r²SCAN leaves a force of 0.12 eV/Å on a relaxed atom."]}, "run_times": ["r²SCAN relaxation between two leads, in our DFT code (107 atoms): 193 s on 32 vCPUs (AMD EPYC).", "r²SCAN transmission in our DFT code (157 atoms): 296 s on one H100.", "PBEsol transmission in our DFT code (157 atoms): 296 s on one H100.", "LAK transmission in our DFT code (157 atoms): 343 s on one H100.", "PBEsol+SOC transmission in our DFT code (157 atoms): 1,722 s on one H100."]}